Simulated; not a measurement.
{"formula": "CaMnCoGe2", "space_group": "I-4m2", "property": "optical response and colour of a metal", "method": {"name": "r²SCAN", "program": "dft", "known_error": "In our tests on 21 metals, its reflectance near 633 nm missed the measured one by 4 percentage points in the median, but by 19 to 28 in copper, TiN and AuAl₂, and in an earlier test by 38 in VN."}, "notes": ["The spectrum is that of independent particles, without local fields or spin–orbit coupling. The free electrons' damping isn't calculated, but taken as 0.1 eV. The transitions between bands are smeared by 0.1 eV, and their lifetimes, which would smooth peaks and dips, are left out.", "A reflectance is a flat surface's at normal incidence, and the colour is that of its mirror reflection in daylight. They and ε are means over polarisations. The film is free-standing and has that mean ε, and the sunlight is AM1.5G. The sphere is far smaller than the wavelength, and a value for a range is a mean over photon energy. The dip is the lowest clear local minimum from 390 to 750 nm, and its place is only rough.", "These are the figures of the magnetic order that is given, and can change much with that order. The plasma energy and colour can be far off if the moments are false.", "The lowest plasmon is taken as the first energy at which ε₁ rises through zero with an ε₂ under 2, or under 5 if that zero is sharp. The strongest peak of energy loss can lie far higher. Over 8 eV ε₁ often grazes zero, so the plasmon can be many eV wide, and another zero could have counted. Its energy hasn't been tested against measurement.", "The remaining notes are on the crystal's structure and ground state.", "r²SCAN puts the magnetic metals Cr, Fe and Co too low in energy beside many of their compounds, so one that has been made can seem unstable, most of all where that element is among its competing phases.", "r²SCAN can give a metal moments that are too large, or that the real one lacks, and can choose the wrong order."], "structure": {"cell": {"a": 4.064, "c": 10.492}, "sites": [["Ca", "2a", 0, 0, 0], ["Mn", "2c", 0, 0.5, 0.25], ["Co", "2d", 0, 0.5, 0.75], ["Ge", "4e", 0, 0, 0.376]], "relaxed_in": "r²SCAN", "starting_structure": "a calculated one from the Alexandria database"}, "values": {"unscreened_plasma_energy_of_free_electrons_eV": 2.88, "polarisation_of_plasmon_and_onset": "none, as they are those of the mean ε", "lowest_plasmon_eV": 15.81, "interband_onset_eV": null, "reflectance_percent": {"450 nm": 44, "550 nm": 49, "633 nm": 46, "650 nm": 46}, "permittivity_at_633_nm": {"ε1": 7.6, "ε2": 17}, "dip_in_reflectance": {"wavelength_nm": 470, "reflectance_percent": 43}, "interband_ε2": {"0.5 eV": 19, "0.75 eV": 17, "1 eV": 18, "1.25 eV": 17, "1.5 eV": 20, "2 eV": 17, "3 eV": 15, "5 eV": 7.6}, "colour_CIELAB": {"L*": 74, "a*": -1, "b*": 3, "C*": 3}, "sunlight_absorbed_by_an_opaque_piece_percent": 53, "daylight_through_a_10_nm_film_percent": 27, "width_of_hyperbolic_range_eV": 0.0, "absorption_of_a_small_sphere_in_water_um2_per_um3": {"400 to 700 nm": 14, "700 to 1350 nm": 5.2}, "mean_interband_ε2_from_800_to_2500_nm": 18}, "ground_state": {"method": "r²SCAN", "program": "dft", "energy_above_hull_meV_per_atom": 48, "magnetic_order": "ferrimagnetic"}, "notes_on_the_results": {"notes": ["The mean ε₁ first rises through zero at 0.58 eV, but with an ε₂ of 23 that is too damped to count as a plasmon. The lowest zero that is sharp, or has little loss, is the plasmon at 15.81 eV.", "Up to 8 eV, the mean ε₂ of the transitions between bands has a local peak of 20 at 1.4 eV. It is already over 1 at 0.3 eV, the lowest energy that is looked at, so no onset is given. A clear window, in which it stays under 1 just above the plasmon, is looked for only where the plasmon lies under 5 eV.", "At 633 nm, depending on the polarisation, it reflects 45% across c and 48% along c, a contrast of 3 points.", "The absorption of a small sphere of it in water has no strong, clear peak between 0.5 and 5 eV, but rises to 60 μm² per μm³ by 5 eV. The sphere's plasmon needs ε₁ near −3.5 and a small ε₂.", "From 4.20 eV to 5.73 eV, ε₁ is negative for one polarisation and positive for another, and that is the widest of several such stretches. But to count as hyperbolic it has to be larger in size than ε₂ in both, and no such range is 0.05 eV wide. Within that stretch it comes nearest at 4.51 eV, where ε is 1.4 + 8.1i across c and −1.7 + 9.7i along c."]}, "run_times": {"this_property": ["r²SCAN single point with independent-particle optics (5 atoms, 972 k-points, 486-point k-mesh for the optics, 79 bands, k·p interpolation between the k-points, spin-polarised): 83 s on 4 vCPUs (AMD EPYC)."]}}